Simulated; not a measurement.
{"formula": "Cs2RbV3F12", "space_group": "P-1", "property": "effective masses", "method": {"name": "r²SCAN+U without spin–orbit coupling or phonons, as the bare bands' conductivity masses, averaged over each edge's carriers at 300 K", "program": "The DFT code and BoltzTraP2 26.3.1"}, "notes": ["A carrier's mass is the harmonic mean over directions.", "The distance to the next band is the least at one k-point, among the states within 0.1 eV of the edge.", "A density-of-states mass is that of one band with both spins which would hold as many carriers.", "The moments are held in their order, which a real crystal may have lost at 300 K. Another order, even of nearly the same energy, can halve or double a heavy mass.", "Values are capped at 50 mₑ. A heavier mass is only rough, and the interpolation's noise can make it far too light.", "These masses can depend strongly on the U, and with the same U two codes differed by a quarter in one of our tests. Real carriers in such a crystal may hop as small polarons, which are left out.", "Coordinates of k are in the reciprocal axes of the conventional cell.", "The remaining notes are on the crystal's structure and ground state.", "The crystal's structure is within 0.1 Å of space group C2/m.", "In our tests on five chlorides and bromides, the gap in r²SCAN with a U was up to 1.5 eV too narrow. We have tested no fluoride, whose gap may be several eV too narrow.", "r²SCAN+U can choose the wrong magnetic order, or give one to a crystal that really has none.", "With a U, an order of the d orbitals can distort a crystal far more than it really does."], "caution": "Some of these results are doubtful; see the notes after them.", "structure": {"cell": {"a": 7.452, "b": 7.494, "c": 7.495, "alpha": 60.28, "beta": 62.68, "gamma": 62.72}, "sites": [["Cs", "2i", 0.1518, 0.6327, 0.6281], ["Rb", "1a", 0, 0, 0], ["V", "1d", 0.5, 0, 0], ["V", "1e", 0.5, 0.5, 0], ["V", "1f", 0.5, 0, 0.5], ["F", "2i", 0.2077, 0.0528, 0.5698], ["F", "2i", 0.208, 0.5693, 0.0521], ["F", "2i", 0.2128, 0.1164, 0.1272], ["F", "2i", 0.4375, 0.1024, 0.7328], ["F", "2i", 0.4401, 0.7218, 0.1016], ["F", "2i", 0.4749, 0.2974, 0.3074]], "relaxed_in": "r²SCAN+U (U = 1 eV on V)", "starting_structure": "a calculated one from the Alexandria database"}, "values": {"electron_mass_mₑ": "over 50", "electron_masses_by_direction_mₑ": {"at 9° from [01−1]": 48, "at 13° from [1−1−1]": "over 50", "at 12° from a": "over 50"}, "electron_density_of_states_mass_mₑ": 21, "effective_density_of_conduction_states_at_300_K_per_cm3": 2.4e+21, "conduction_bottom_at": "zone-boundary point k = (0.5, 0.5, 0.5)", "distance_to_the_next_conduction_band_of_its_spin_eV": 0.0, "distance_to_the_conduction_bottom_of_the_other_spin_eV": 1.23, "hole_mass_mₑ": "over 50", "hole_masses_by_direction_mₑ": {"at 9° from [110]": "over 50", "at 9° from [1−10]": "over 50", "at 5° from the normal to the ab plane": "over 50"}, "hole_density_of_states_mass_mₑ": 17, "effective_density_of_valence_states_at_300_K_per_cm3": 1.7e+21, "valence_top_at": "zone-boundary point k = (0.5, 0.5, 0.5)", "distance_to_the_next_valence_band_of_its_spin_eV": 0.04, "distance_to_the_valence_top_of_the_other_spin_eV": "over 3"}, "ground_state": {"method": "r²SCAN+U", "program": "dft", "energy_above_hull_meV_per_atom": 0, "magnetic_order": "ferromagnetic", "kind_of_order_is_decided_in_this_method": false}, "notes_on_the_results": {"notes": ["Electrons, whose edge lies at the zone-boundary point k = (0.5, 0.5, 0.5): 48.0 mₑ at 9° from [01−1], 250 at 13° from [1−1−1] and 300 at 12° from a, with a harmonic mean of 110. Their density-of-states mass, that of one band with both spins which would hold as many carriers as all their valleys do, is 20.8 mₑ. At the edge's own wavevector, the next band of its spin lies 0.08 eV higher. Among the states within 0.1 eV of the edge, that vertical distance falls to zero. The other spin's edge lies about 1.23 eV higher.", "Holes, whose edge lies at the zone-boundary point k = (0.5, 0.5, 0.5): 58 mₑ at 9° from [110], 160 at 9° from [1−10] and 300 at 5° from the normal to the ab plane, with a harmonic mean of 110. Their density-of-states mass, that of one band with both spins which would hold as many carriers as all their valleys do, is 16.7 mₑ. At the edge's own wavevector, the next band of its spin lies 0.12 eV lower. Among the states within 0.1 eV of the edge, that vertical distance falls to about 0.04 eV. The other spin's edge lies about 3.39 eV lower.", "HSE06 puts the conduction bottom at zone-boundary point k = (0.5, 0, 0), so the electrons' masses may differ from these.", "HSE06 puts the valence top at zone-boundary point k = (0.5, 0, 0), so the holes' masses may differ from these.", "The gap of these bands, 1.71 eV, is well under HSE06's, 3.34, but HSE06 can overstate the gaps of such compounds, so either may be the nearer.", "The remaining notes are on the crystal's structure and ground state.", "The crystal's relaxation moved far from the starting structure.", "The crystal's relaxation began in space group R-3m with 18 atoms in the primitive cell, and didn't keep that symmetry.", "The magnetic order is undecided, since an order that lay near or below parallel spins in rougher runs has no final run on this structure."], "on_the_method": {"known_error": "We have no test on magnets or on bands as narrow as its electrons' and holes', whose masses depend strongly on the functional and the U, and whose real carriers often hop as small polarons."}}, "run_times": {"this_property": ["r²SCAN+U single point with band energies, 5 runs (18 atoms, 256 k-points, spin-polarised): from 24 s (bands at 1 k-point) to 2.3 min (bands at 94 k-points) on 16 vCPUs, summing to 6.4 min.", "BoltzTraP2, band interpolation and Boltzmann transport (18 atoms, 8 bands, 160 irreducible k-points): 5 s on 4 vCPUs (AMD EPYC).", "Together these used 1.7 vCPU-hours."]}}